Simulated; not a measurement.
{"formula": "Rh7Ga3", "space_group": "C2/m", "property": "electric field gradients and quadrupole couplings", "method": {"name": "r²SCAN", "program": "dft", "known_error": "In our tests on 74 crystals, 83 quadrupole couplings of various elements lay typically 10% from the measured ones, and within 25% four times in five, though small ones can be far off."}, "notes": ["The gradients are for atoms at rest. Vzz is the tensor's principal value of largest size. A coupling is the size of eQVzz/h, for the isotope's tabulated quadrupole moment Q (Stone, IAEA, INDC(NDS)-0833, 2021). A site's number counts its element's sites in the structure's order."], "caution": "Some of these results are doubtful; see the notes after them.", "values": {"sites": {"Rh1": {"Vzz_1e21_V_per_m2": 3.34, "asymmetry": 0.2}, "Rh2": {"Vzz_1e21_V_per_m2": -3.77, "asymmetry": 0.12}, "Rh3": {"Vzz_1e21_V_per_m2": -3.85, "asymmetry": 0.53}, "Rh4": {"Vzz_1e21_V_per_m2": -4.64, "asymmetry": 0.56}, "Ga1": {"Vzz_1e21_V_per_m2": 5.56, "asymmetry": 0.19, "Vzz_axis": "at 88° to its shortest bond (to Rh)", "isotope": "69Ga", "quadrupole_coupling_size_MHz": 23.0, "highest_NQR_line_MHz": 11.6}, "Ga2": {"Vzz_1e21_V_per_m2": 3.79, "asymmetry": 0.08, "Vzz_axis": "at 59° to its shortest bond (to Rh)", "isotope": "69Ga", "quadrupole_coupling_size_MHz": 15.7, "highest_NQR_line_MHz": 7.84}}}, "structure": {"cell": {"a": 13.302, "b": 4.115, "c": 5.216, "beta": 105.08}, "sites": [["Rh", "2a", 0, 0, 0], ["Rh", "4i", 0.2059, 0, 0.645], ["Rh", "4i", 0.3797, 0, 0.1143], ["Rh", "4i", 0.4167, 0, 0.6394], ["Ga", "2c", 0, 0, 0.5], ["Ga", "4i", 0.1934, 0, 0.1562]], "relaxed_in": "r²SCAN", "starting_structure": "a calculated one from the Alexandria database"}, "ground_state": {"method": "r²SCAN", "program": "dft", "energy_above_hull_meV_per_atom": 28, "magnetic_order": "none"}, "notes_on_the_results": {"notes": ["By Löwdin's projections, Ga1's p orbital along the axis of Vzz holds 0.70 electrons, and the two across it 0.77 each on average; Ga2's p orbital along the axis of Vzz holds 0.71 electrons, and the two across it 0.78 each on average. These counts move charge from anions to cations, so they compare only between sites with like neighbours, and to about 0.03 electron. In our tests an imbalance of under 0.2 electron followed the gradient poorly.", "At Rh1, Rh2, Rh3 and Rh4, a coarser mesh of k-points may change the gradient by up to a quarter, or by 0.04 × 10²¹ V/m² where it is small."]}, "run_times": {"this_property": ["r²SCAN single point with electric field gradients, 2 runs (10 atoms): 28 s (1,500 k-points) and 51 s (3,528 k-points) on 16 vCPUs (AMD EPYC).", "r²SCAN single point (10 atoms, 768 k-points): 19 s on 16 vCPUs (AMD EPYC).", "Together these used 26 vCPU-minutes."]}}